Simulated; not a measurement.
{"formula": "CsLiGa2I8", "space_group": "R-3", "property": "orbital make-up of the electronic states", "method": {"name": "r²SCAN+rVV10, with Löwdin's projections of the states", "program": "our DFT code", "known_error": "In our tests on 61 crystals, our DFT code and VASP agreed within 0.05 eV on a centre and 1 point on a share nine times in ten, but another choice of orbitals often changes a share by 10 to 60% of itself, and typically moves a centre by 0.1 eV, or by 0.3 for an early metal's d and 0.7 for a metal's p."}, "notes": ["Our DFT code projects the states on free atoms' orbitals, made orthogonal by Löwdin's method, and our own script averages over energy, so counts and shares are approximate.", "A shell's centre is the mean energy of the middle 80% of its filled states, over all its element's atoms, and its marks are the means around their 10% and 90% points. Its count includes its share of the bonds, so a formally empty shell has one too.", "Energies are from the valence-band top, and states are counted down to −17 eV. A shell may have gaps between its marks, so its centre is a mean and needn't be a level. Weight in a distant band can pull a mark far out, and the centre too.", "The shares of the highest filled and the lowest empty state are means over any states that are degenerate with them. Those within 0.3 eV can differ, since a flatter band nearby can outweigh that state.", "The rest of the states lies in shells that aren't named, such as most elements' outer s, or in no orbital, as between the atoms. Most metals' empty p shells aren't projected on, so their neighbours' counts and shares take in part of that weight.", "The empty d shell of Cs isn't projected on, so the other atoms' shares take in part of that weight.", "These states are calculated without spin–orbit coupling, which would split Cs 5p and I 5p.", "The remaining notes are on the crystal's structure and ground state.", "The gap of a halide in r²SCAN+rVV10 is typically 25 to 35% too narrow, by our tests.", "With spin–orbit coupling a gap in r²SCAN+rVV10 is usually too narrow, so it needn't be nearer the real one than the gap without."], "values": {"filled_shells": {"Cs 5p": {"electrons_per_atom": 6.0, "centre_eV": -7.32, "lower_mark_eV": -7.3, "upper_mark_eV": -7.3}, "Ga 4s": {"electrons_per_atom": 1.1, "centre_eV": -6.74, "lower_mark_eV": -12.3, "upper_mark_eV": -5.3}, "Ga 4p": {"electrons_per_atom": 1.8, "centre_eV": null, "lower_mark_eV": null, "upper_mark_eV": -1.7}, "I 5p": {"electrons_per_atom": 5.3, "centre_eV": -1.35, "lower_mark_eV": -3.3, "upper_mark_eV": -0.2}}, "shares_within_0.3_eV_of_the_valence_band_top_percent": {"I 5p": 99, "the rest": 1}, "shares_within_0.3_eV_of_the_conduction_band_bottom_percent": {"I 5p": 49, "Ga 4s": 39, "Ga 4p": 1, "the rest": 11}, "shares_of_the_highest_filled_state_percent": {"I 5p": 99, "the rest": 1}, "shares_of_the_lowest_empty_state_percent": {"I 5p": 48, "Ga 4s": 39, "Ga 4p": 1, "the rest": 12}}, "structure": {"cell": {"a": 7.231, "c": 30.879}, "sites": [["Cs", "3a", 0, 0, 0], ["Li", "3b", 0, 0, 0.5], ["Ga", "6c", 0, 0, 0.2488], ["I", "6c", 0, 0, 0.3315], ["I", "18f", -0.0088, 0.332, 0.4432]], "relaxed_in": "r²SCAN+rVV10", "starting_structure": "a calculated one from the Alexandria database"}, "ground_state": {"method": "r²SCAN+rVV10", "program": "our DFT code", "energy_above_hull_meV_per_atom": 2, "magnetic_order": "none"}, "notes_on_the_results": {"notes": ["Part of Ga 4p lies far down, among the s bands, which pull its lower mark down to −11.7 eV, and can pull its centre too, which comes out at −5.02 eV, so neither is given as a value.", "The highest energy at which Cs 5p holds most of the states is −7.24 eV, and the next band begins 1.65 eV above that."]}, "run_times": {"this_property": ["Our DFT code, r²SCAN+rVV10 single point with density of states (12 atoms, 4×4×4 k-mesh, 9×9×9 k-mesh for the density of states): 28 s on 16 vCPUs (AMD EPYC)."]}}